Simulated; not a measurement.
{"formula": "Na2MnSe3", "space_group": "C2/m", "property": "altermagnetism and spin splitting", "method": {"name": "r²SCAN", "program": "dft", "known_error": "Its classing of a given order agreed with a second analysis for all 137 antiferromagnets in our tests, so it is as sure as the calculated order and structure."}, "notes": ["The remaining notes are on the crystal's structure and ground state.", "r²SCAN can choose the wrong magnetic order, or give one to a crystal that really has none."], "caution": "The crystal's structure or ground state is in some doubt; see the notes after the results.", "values": {"is_altermagnet": false, "largest_spin_moment_within_a_sphere_μB": 3.31}, "structure": {"cell": {"a": 6.692, "b": 11.614, "c": 7.17, "beta": 108.77}, "sites": [["Na", "2a", 0, 0, 0], ["Na", "2d", 0, 0.5, 0.5], ["Na", "4g", 0, 0.3466, 0], ["Mn", "4h", 0, 0.1677, 0.5], ["Se", "4i", 0.1944, 0, 0.7067], ["Se", "8j", 0.24, 0.1896, 0.2938]], "relaxed_in": "r²SCAN", "starting_structure": "a calculated one from the Alexandria database"}, "ground_state": {"method": "r²SCAN", "program": "dft", "energy_above_hull_meV_per_atom": 13, "magnetic_order": "antiferromagnetic"}, "notes_on_the_results": {"notes": ["In the calculated order, spins are opposed in all of the Mn–Mn pairs at 3.85 Å and in all at 3.90 Å. The real crystal's pattern can be another.", "It isn't an altermagnet, since an inversion takes one spin's atoms to the other's, which makes the two spins' bands the same at every k-point. None of the orders that were searched is one.", "The remaining notes are on the crystal's structure and ground state.", "Without a U, the gap in r²SCAN of a compound with moments on an open d shell can be several times too narrow."]}}